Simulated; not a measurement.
{"formula": "RaU2O7", "space_group": "I4_1/amd", "property": "refractive index and optical absorption", "method": {"name": "r²SCAN by independent particles, moved to HSE06's gap, without excitons, local fields, phonons or spin–orbit coupling", "program": "dft", "known_error": "In our tests on 54 crystals with direct gaps over 1.2 eV, it missed the refractive index measured below the gap by 3% on average, while Abbe numbers were about a quarter too high, and absorption near the edge was often only half the measured."}, "notes": ["With an empty 5f shell, the real absorption can begin far under HSE06's gap. UO₃'s begins about 1 eV under it (Wei et al., Chem. Sci. 16, 6744, 2025), and uranyl salts absorb from 2.5 eV (Skrodzki et al., Sci. Rep. 8, 11629, 2018), though our HSE06 gives UO₂F₂ a gap of 5.0 eV. If p, d or f levels of uranium form a band edge, spin–orbit coupling mixes them, which can brighten a weak or forbidden transition, though not one that parity forbids. r²SCAN misplaces the f levels of uranium, so the transitions from or to them are unreliable.", "The onsets share the error of HSE06's gap. In our three tests on gaps that end in an empty f level, HSE06 without spin–orbit coupling lay 0 to 1.1 eV above the measured optical gap.", "Coordinates of k are in the reciprocal axes of the conventional cell.", "The remaining notes are on the crystal's structure and ground state.", "Nearly all the compounds of Ra from which the hull is built are copies of like elements' compounds, so a missing competing phase is likelier than usual.", "Where empty 5f levels set the gap, that in r²SCAN can be far narrower than a hybrid functional's, and we haven't tested it against measurement.", "With spin–orbit coupling a gap in r²SCAN is usually too narrow, so it needn't be nearer the real one than the gap without."], "caution": "Some of these results are doubtful; see the notes after them.", "structure": {"origin_choice": 2, "cell": {"a": 7.221, "c": 12.074}, "sites": [["Ra", "4a", 0, 0.75, 0.125], ["U", "8d", 0, 0, 0.5], ["O", "4b", 0, 0.25, 0.375], ["O", "8e", 0, 0.25, 0.155], ["O", "16f", 0.2414, 0, 0]], "relaxed_in": "r²SCAN", "starting_structure": "a guess, made by putting other elements into another crystal's structure, with its cell estimated from like compounds, by learned potentials and a fit to DFT's volumes"}, "values": {"refractive_index_at_long_wavelengths": 2.04, "electronic_permittivity": 4.15, "refractive_index_at_589_nm": 2.09, "refractive_index_at_589_nm_by_polarisation": {"across c": 2.17, "along c": 1.9}, "birefringence_at_long_wavelengths": 0.256, "birefringence_at_589_nm": 0.274, "abbe_number": 28, "onset_of_direct_absorption_at_1_per_μm_eV": 4.28, "onset_above_band_gap_eV": 0.22, "onset_of_direct_absorption_at_10_per_μm_eV": 4.44, "direct_absorption_at_589_nm_per_μm": 0, "efficiency_of_an_ideal_solar_cell_0.5_μm_thick_by_direct_absorption_percent": 0.0}, "ground_state": {"method": "r²SCAN", "program": "dft", "energy_above_hull_meV_per_atom": 0, "magnetic_order": "none"}, "notes_on_the_results": {"notes": ["Every transition is moved up by 1.66 eV, which makes the least direct gap 4.08 eV, as in HSE06. That is also its band gap, to within 0.02 eV.", "The transition across r²SCAN's least direct gap, at the zone-boundary point k = (0, 0, 1), is forbidden or nearly so: its Kane energy 2|p|²/m is under 0.01 eV. No transition at that point up to 3.0 eV higher has a mean Kane energy of 1 eV.", "The polarisations' onsets lie close together: their spread, from where one reaches 1 per μm to where all do, is 0.06 eV.", "Up to 11 eV, the mean ε₂, smoothed by 0.1 eV, has 5 peaks, of which the lowest in energy and the most prominent are 2.2 at 4.7 eV, 3.4 at 5.7 eV, 3.5 at 7.9 eV and 4.8 at 10.5 eV.", "Spin–orbit coupling, which is left out, narrows the least direct gap by 0.41 eV, and may move the onsets by as much."]}, "run_times": {"this_property": ["HSE06 single point with band energies (20 atoms, 32 k-points, bands at 2 k-points): 69 s on 32 vCPUs (Intel Xeon).", "r²SCAN single point with independent-particle optics, 2 runs (20 atoms, 75 k-points): 32 s (1 k-point for the optics, 88 empty bands) and 8.4 min (123 empty bands, k·p interpolation between the k-points) on 4 vCPUs (Intel Xeon).", "Together these used 73 vCPU-minutes."]}}